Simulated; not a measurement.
{"formula": "GaBr2", "space_group": "Pnna", "property": "refractive index and optical absorption", "method": {"name": "r²SCAN+rVV10 by independent particles, moved to HSE06's gap, without excitons, local fields, phonons or spin–orbit coupling", "program": "dft", "known_error": "In our tests on 54 crystals with direct gaps over 1.2 eV, it missed the refractive index measured below the gap by 3% on average, while Abbe numbers were about a quarter too high, and absorption near the edge was often only half the measured."}, "notes": ["The onsets share the error of HSE06's gap. In our tests on 31 oxides and halides of Zn, Cd, Ga, In, Ge, Sn or Sb, HSE06's gap was nearly always narrower than the measured one, by 0.55 eV on average.", "The remaining notes are on the crystal's structure and ground state.", "The gap of a halide in r²SCAN+rVV10 is typically 25 to 35% too narrow, by our tests."], "caution": "The crystal's structure or ground state is in some doubt; see the notes after the results.", "values": {"refractive_index_at_long_wavelengths": 2.03, "electronic_permittivity": 4.12, "refractive_index_at_589_nm": 2.1, "refractive_index_at_589_nm_by_polarisation": {"along a": 2.13, "along b": 2.09, "along c": 2.09}, "birefringence_at_long_wavelengths": 0.04, "birefringence_at_589_nm": 0.044, "abbe_number": 19, "onset_of_direct_absorption_at_1_per_μm_eV": 4.12, "onset_above_band_gap_eV": 0.41, "onset_of_direct_absorption_at_10_per_μm_eV": 4.33, "direct_absorption_at_589_nm_per_μm": 0, "efficiency_of_an_ideal_solar_cell_0.5_μm_thick_by_direct_absorption_percent": 0.1}, "structure": {"cell": {"a": 7.51, "b": 9.819, "c": 9.962}, "sites": [["Ga", "4c", 0.25, 0, 0.1808], ["Ga", "4d", 0.6422, 0.25, 0.25], ["Br", "8e", 0.0013, 0.0458, 0.3153], ["Br", "8e", 0.1635, 0.6859, 0.4512]], "relaxed_in": "r²SCAN+rVV10", "starting_structure": "a calculated one from the Materials Project"}, "ground_state": {"method": "r²SCAN+rVV10", "program": "dft", "energy_above_hull_meV_per_atom": 21, "magnetic_order": "none"}, "notes_on_the_results": {"notes": ["Every transition is moved up by 0.59 eV, which makes the least direct gap 3.72 eV, as in HSE06. That is also its band gap, to within 0.02 eV.", "The transition across r²SCAN+rVV10's least direct gap, at Γ, is forbidden or nearly so: its Kane energy 2|p|²/m is under 0.01 eV. The first transition at that point whose mean Kane energy is 1 eV or more lies 1.10 eV higher.", "Direct absorption that is under 1 per μm, but can still matter in a thick piece, begins at the least direct gap of 3.72 eV.", "Some polarisation reaches 1 per μm at 3.89 eV, and at 4.15 eV all of them do, a spread of 0.26 eV. By axis, it is first reached at 4.15 eV along a, 3.89 eV along b and 4.15 eV along c.", "Up to 11 eV, the mean ε₂, smoothed, has peaks of 6.6 at 5.7 eV and 4.0 at 8.8 eV.", "The remaining notes are on the crystal's structure and ground state.", "The crystal lies 21 meV per atom above another structure of this formula, one from Alexandria in space group C2/m."]}, "run_times": {"this_property": ["HSE06 single point with band energies (24 atoms, 8 k-points, bands at 6 k-points): 26 s on 32 vCPUs (AMD EPYC).", "r²SCAN+rVV10 single point with independent-particle optics, 2 runs (24 atoms, 24 k-points): 71 s (1 k-point for the optics, 53 empty bands) and 17 min (128 empty bands) on 4 vCPUs (AMD EPYC).", "Together these used 86 vCPU-minutes."]}}